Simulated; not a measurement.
{"material": "amorphous Ni₆₅Zn₃₅", "nominal_atomic_percent": {"Ni": 65.0, "Zn": 35.0}, "how_its_cells_were_made": "The learned potential PET-MAD-S 1.6 cooled 6 melts of about 100 atoms (starting temperature 1300 to 1500 K) at 92 to 100 K/ps, with its pressure corrected to DFT's, to 45% of their starting temperature, and then to 300 K in a few ps. VASP, in r²SCAN at one k-point, without spin, then relaxed each glass's atoms and volume at 0 K. So fast a quench leaves more disorder than a real glass has, and the composition may really crystallise or unmix.", "cells": 3, "density": {"method": "The volume that VASP's r²SCAN gave after the learned potential's quench.", "known_error": "Against 31 measured amorphous metals it was 3% high on average, and its root-mean-square error in a change was 9%.", "g_per_cm3": 8.7}, "resistivity": {"method": "Calculated by the Kubo–Greenwood formula, in r²SCAN without spin, by our plane-wave PAW DFT code, at 500 eV on a shifted 3×3×3 mesh. The formula's delta function is broadened to a half-width of 0.1 eV at 1/e of its height. The cells' conductivities are averaged over the axes and then over the cells. The structure is VASP's relaxed one, with no thermal motion, so the temperature enters only by the Fermi function. Spin–orbit coupling, localisation beyond the cell, and a real sample's impurities, voids and surfaces are left out.", "known_error": "It narrowly missed our bar on 93 measured amorphous metals with under 40% of Mn, Fe and Co. It was about 10% low on average, and the root-mean-square error of the logarithm was 26% (32% among films), against 53% for one constant. By a split made afterwards, the 71 that are based on transition metals give 21% against 28%, with 83% of clearly different pairs in the right order, where our bar is 85%. All ten that measure over 300 µΩ cm came out at 0.4 to 0.7 of that. Only one of the 93 held nitrogen, and none was a boride or phosphide of an early transition metal.", "numerical_tests": "In tests on other cells, a 4×4×4 mesh moved seven resistivities by −2 to +7%. In PBEsol, 200 atoms moved three glasses' by about 1%, and raised a better conductor's by 19%. Our own sum on VASP's matrix elements agreed within 3% in three cells, in r²SCAN and PBEsol.", "cautions": ["Some of these results are doubtful; see the notes after them."], "at_300_k_microohm_cm": 99.7, "its_standard_error_over_the_cells": 2.0, "by_cell_microohm_cm": {"1": 101.0, "2": 96.5, "3": 102.0}, "at_other_broadenings_microohm_cm": {"0.05 eV": 97.3, "0.2 eV": 114.0, "0.4 eV": 130.0}, "notes_on_the_results": {"cautions": ["In cell 3, Bragg reflections are stronger than in most of our glasses, and such partial order can lower the resistivity.", "In cells 1, 2 and 3, the program found no broadening at which the conductivity is level at 300 K.", "Among the 16 checked alloys that were calculated at under 100 µΩ cm, one constant did nearly as well as this method (27% against 24%), and so good a conductor can need a larger cell."]}}, "thermal_conductivity": {"method": "The electrons' part is from the same Kubo–Greenwood sums, in r²SCAN without spin, by our plane-wave PAW DFT code. The vibrations' part is by the harmonic theory of Allen and Feldman, in r²SCAN without spin, by our plane-wave PAW DFT code. That relaxed the atoms of cells 1 and 2 again, and found the force constants by perturbation theory, at 500 eV and Γ with the levels smeared by 0.2 eV. They were interpolated to 4×4×4 wavevectors, and the theory's delta function was given a standard deviation of 0.59 meV. The structure is frozen at every temperature. Anharmonicity and the long free paths of sound waves are left out.", "known_error": "It failed our check on 17 totals from laboratories, with a root-mean-square error of the logarithm of 44%, against 42% for a guess from one resistivity for all. Without one paper's three Fe–Sn films, whose values are indirect, those are 27 and 39%. By a split made afterwards, the seven non-magnetic ones, all bulk glasses of Zr or Pd, give 9 and 15%, but are too few to judge by. The electrons' part has the resistivity's error. In five non-magnetic glasses the vibrations' part was 0.4 to 0.8 of what the measured total leaves after the Wiedemann–Franz law. Only room temperature was compared.", "total_at_300_k_w_per_m_k": 8.62, "electrons_part_at_300_k_w_per_m_k": 7.71, "their_lorenz_number_v2_per_k2": 2.56e-08, "vibrations_part_at_300_k_w_per_m_k": 0.91, "total_by_temperature_w_per_m_k": {"100 K": 3.06, "150 K": 4.45, "200 K": 5.82, "250 K": 7.2, "300 K": 8.62, "400 K": 11.6, "500 K": 14.7, "600 K": 18.0}}, "thermopower": {"method": "The same Kubo–Greenwood sums, in r²SCAN without spin, by our plane-wave PAW DFT code.", "known_error": "It isn't converged in the mesh or the broadening, and halving or doubling that flipped its sign in about a third of 270 alloys. In three papers' nine glasses, eight of them based on Ca or Ga, its sign was right, and its root-mean-square error was 4 µV/K, against 6 for guessing zero. It didn't follow their changes with composition.", "at_300_k_microvolt_per_k": -11.5, "its_standard_error_over_the_cells": 2.0, "at_other_broadenings_microvolt_per_k": {"0.05 eV": -12.9, "0.2 eV": -5.7}}, "density_of_states": {"method": "Our sums over the same levels, in r²SCAN without spin, by our plane-wave PAW DFT code, each broadened by exp(−x²/s²) with s = 0.15 eV, and counting both spins.", "known_error": "It wasn't checked against measurements. A measured Sommerfeld coefficient is larger than the bare one, by the electrons' coupling to vibrations and spins.", "at_the_fermi_level_per_ev_and_atom": 0.88, "bare_sommerfeld_coefficient_mj_per_k2_and_mole_of_atoms": 2.1, "by_depth_below_the_fermi_level_per_ev_and_atom": {"0.5 eV": 2.11, "1 eV": 2.08, "1.5 eV": 1.66, "2 eV": 1.81, "2.5 eV": 1.82, "3 eV": 1.26, "3.5 eV": 0.83, "4 eV": 0.56, "4.5 eV": 0.32, "5 eV": 0.26, "5.5 eV": 0.19, "6 eV": 0.2, "6.5 eV": 0.25, "7 eV": 2.5, "7.5 eV": 3.25, "8 eV": 1.36}}, "thermodynamics": {"method": "Our harmonic sums over the modes of cells 1 and 2, in r²SCAN without spin, by our plane-wave PAW DFT code, at constant volume and with no part for electrons or spins.", "known_error": "They weren't checked against measurements. They leave out anharmonicity, expansion, the glass transition and the configurational entropy.", "heat_capacity_j_per_g_k": {"100 K": 0.243, "150 K": 0.315, "200 K": 0.351, "250 K": 0.37, "300 K": 0.381, "400 K": 0.393, "500 K": 0.398, "600 K": 0.401}, "vibrational_entropy_at_300_k_j_per_k_and_mole_of_atoms": 32.1, "zero_point_energy_mev_per_atom": 33.5}, "notes_on_the_results": {"remarks": ["3 of the 6 melts showed Bragg peaks at first, and ended amorphous only when cooled again, faster.", "3 of the 6 melts ended with crystallites or stacked layers, and are left out."]}, "run_times": ["r²SCAN ground state and Kubo–Greenwood sums in our DFT code, 3 runs (100 atoms): 204 to 232 s each on 16 vCPUs (AMD EPYC).", "r²SCAN relaxation, perturbation theory and Allen–Feldman sums in our DFT code, 2 runs (100 atoms): 688 to 765 s each on 16 vCPUs (AMD EPYC)."]}